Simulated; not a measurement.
{"material": "A free film of non-polar orthorhombic (Pbcn) Hf0.5Zr0.5O2 with (100) faces, 2 layers of cations thick, at its crystal's own lattice, bare", "series": ["A free film of Hf0.5Zr0.5O2 with faces that come from the fluorite cube's {100}, 2 layers of cations thick, at its crystal's own lattice, bare. What changes is the phase and its face.", "A free film of non-polar orthorhombic (Pbcn) Hf0.5Zr0.5O2 with (100) faces, at its crystal's own lattice, bare. What changes is the thickness.", "A free film of a compound in the phase non-polar orthorhombic (Pbcn) with (100) faces, 2 layers of cations thick, at its crystal's own lattice, bare. What changes is the compound."], "method": "Plane-wave PAW DFT in VASP 6.6.1, with static nuclei and a 600 eV cutoff, on a neutral periodic film of Hf2Zr2O8 with 14 Å of vacuum and a dipole correction. It was cut from the crystal's r²SCAN+rVV10 structure (indexed on a cell of 4.949, 5.694 and 5.209 Å at 90.0°, 90.0° and 90.0°), with a face of 5.209 × 5.694 Å at 90.0°. Hf and Zr fill alternate planes, which cross the film. Energies are on a 2×2 k-mesh that is shifted off Γ. Levels are on a 2×2 one with Γ, which can miss a band's edge, and so are HSE06's energies, as differences from r²SCAN+rVV10's. One-shot HSE06 is HSE06's energy and levels on r²SCAN+rVV10's orbitals, without self-consistency. There is no vibrational energy, substrate or electrode. The learned potential PET-MAD, with an electrostatic term of ours, relaxed 192 arrangements of a face on 1 cut between the layers of cations, with the inside held, and then 18 whole films. It also relaxed 10 starts made from the forms that like films take at another thickness or strain, in a smaller cell or in a like compound, or from its own with Hf and Zr exchanged. With steps from PET-MAD, r²SCAN+rVV10 relaxed 6 structures, and this is the lowest. The others ended +1.00, +1.00, +1.36, +2.43 and +2.43 eV from it. One that only DFT keeps may have little or no barrier against leaving its phase. No larger cell was searched, and no other phase unless this film or a like one fell into it. Every atom was free, with no symmetry. The other functionals' values are single points on that structure and on its crystal's. By our own marks, a film keeps its phase if at most a twentieth of its middle layers' bonds break, as few are new, and as vectors they lie within 0.35 Å of the crystal's on average. A bond that moves by over 1.2 Å counts as broken.", "known_errors": ["r²SCAN+rVV10's bare surface energies, as means over Wulff shapes, against 17 measured on oxides, nearly all by calorimetry on powders: 28% off on average (our mark is 25%), and 7 are too large in size; the changes between them are 79% off (mark 50%), and 37 of 49 go the right way. This missed our marks. The measurements disagree too: monoclinic ZrO2 has 3.45 J/m² by its heat of solution (Radha et al., 2009), and 1.93 by that of adsorbing water (Drazin and Castro, 2015).", "r²SCAN+rVV10's shifts of the outer atoms, against 18 from diffraction on TiO2, Al2O3, MgO and ZnO: 64% off on average (our mark is 40%), and 12 are too large in size; 16 of 18 have the right sign. This missed our marks.", "The crystals' ionisation energies in HSE06, one-shot or self-consistent, against 9 from photoemission on oxides and GaN: 7% off on average (our mark is 10%), and 3 are too large in size; the changes between them are 71% off (mark 50%), and 24 of 27 go the right way. This missed our marks.", "A search with twice the effort, from another seed, found a lower form, by over 0.02 J/m², in 0 of 40 bare films that keep their phase. The largest gain was 0.00 J/m², or 0% of their mean surface energy.", "The records give the forms so found, but a film with no such start may have missed as much.", "In PBEsol, Quantum ESPRESSO's energies for each area differ from VASP's by 1.1% on average, in 82 of our bare films.", "On average over the 306 of our bare Hf0.5Zr0.5O2 films that had both, one-shot HSE06 differs from self-consistent HSE06 by 0.2% in the energy for each area, +0.05 eV (+0.6%) in the ionisation energy and +0.13 eV (+2.4%) in the gap."], "doubts": ["Some of these results are doubtful; see the notes after them."], "thickness_at_the_crystal's_density_nm": 0.49, "r²SCAN+rVV10_phase": "Of the 12 bonds that its middle has as cut, it has broken 7, and it has made 3 new. As vectors they lie 1.52 Å from the crystal's. The coordination there is 5.0. So it has left its phase, as it was cut.", "energies": {"about": "The film's energy over that of its crystal, for the area of its two faces, so it's their mean.", "excess_energy_J_per_m2": {"r²SCAN+rVV10": 1.533, "r²SCAN": 1.324, "PBEsol": 1.223, "LDA": 1.431, "one-shot HSE06": 1.18, "HSE06": 1.176, "spread_as_percent_of_the_main_value": 23}, "the_compound's_usual_phase": "monoclinic (P2₁/c)", "the_film's_energy_over_that_phase's_crystal_meV_per_cation": {"r²SCAN+rVV10": 1551.4, "r²SCAN": 1333.4, "PBEsol": 1278.4, "LDA": 1519.0, "one-shot HSE06": 1174.5, "HSE06": 1172.3}, "its_own_crystal's_part_of_that_meV_per_cation": {"r²SCAN+rVV10": 131.9, "r²SCAN": 107.4, "PBEsol": 146.2, "LDA": 194.4, "one-shot HSE06": 82.2, "HSE06": 84.1}}, "r²SCAN+rVV10_stress": {"about": "The film's stress beyond its crystal's, as the mean of its two faces. It's positive where a face would shrink, and x is along the cell's first axis.", "excess_stress_N_per_m": {"xx": 0.63, "yy": 2.66, "xy": 5.14}}, "levels_eV": {"the_top's_vacuum_over_the_bottom's": {"r²SCAN+rVV10": 0.0, "r²SCAN": 0.0, "PBEsol": 0.0, "LDA": 0.0, "HSE06": 0.0}, "about_the_edges": "Against the vacuum beside each face. The film's own edges are its last filled and first empty levels, wherever in the film they lie.", "the_film's_own_edges": {"r²SCAN+rVV10": {"top": {"ionisation_energy": 6.65, "electron_affinity": 1.97}, "bottom": {"ionisation_energy": 6.65, "electron_affinity": 1.97}, "gap": 4.68}, "one-shot HSE06": {"top": {"ionisation_energy": 7.41, "electron_affinity": 1.65}, "bottom": {"ionisation_energy": 7.41, "electron_affinity": 1.65}, "gap": 5.76}, "HSE06": {"top": {"ionisation_energy": 7.34, "electron_affinity": 1.69}, "bottom": {"ionisation_energy": 7.34, "electron_affinity": 1.69}, "gap": 5.65}}}, "r²SCAN+rVV10_structure": {"about": "Coordinations are Hoppe's effective ones, with their weighted bond lengths. An anion's charge is Bader's, with its hydrogens'. A face's anions are those down to 1.2 Å under its outer layer of cations.", "space_group_within_0.05_A": "P-1", "its_cut_leaves_two_like_faces": true, "the_crystal": {"coordination": 5.8, "bond_A": 2.089, "bader_charge_e": 2.68, "anions": ["8 O on 3 cations at 2.10 Å, -1.34 e"]}, "layers_of_cations_from_the_top": {"coordination": [5.0, 5.0], "bond_A": [2.042, 2.043], "bader_charge_e": [2.61, 2.61]}, "spacings_between_them_A": [2.705], "their_changes_from_the_crystal's_percent": [9.3], "each_face's_anions_and_any_foreign_ones_inside": {"top": ["2 O on 2 cations at 2.04 Å, -1.31 e", "2 O on 3 cations at 2.05 Å, -1.30 e"], "bottom": ["2 O on 2 cations at 2.04 Å, -1.31 e", "2 O on 3 cations at 2.05 Å, -1.30 e"]}, "cell_A": [[5.209, 0.0, 0.0], [0.0, 5.694, 0.0], [0.0, 0.0, 18.0]], "fractional_positions": {"O": "0.6191 0.6204 0.6120; 0.1231 0.1248 0.6117; 0.6169 0.1172 0.5414; 0.1155 0.6162 0.5413; 0.3868 0.3838 0.4587; 0.8853 0.8828 0.4586; 0.3792 0.8752 0.3883; 0.8833 0.3796 0.3880", "Zr": "0.8731 0.8738 0.5761; 0.6292 0.1262 0.4239", "Hf": "0.3740 0.3731 0.5742; 0.1282 0.6269 0.4258"}}, "notes_on_the_results": {"doubts": ["This film has left the phase that it was cut from, so its values are those of what it became, and its energy for each area isn't that phase's surface energy. "]}, "run_times": ["a crystal's r²SCAN+rVV10 relaxation in VASP, with steps from PET-MAD, 5 runs (12 to 24 atoms): 246 to 776 s each on 16 vCPUs (AMD EPYC, Intel Xeon).", "a search of the faces with the learned potential PET-MAD, 2 runs (12 atoms): 72 to 83 s each on 16 vCPUs (AMD EPYC, Intel Xeon).", "a film's r²SCAN+rVV10 relaxation in VASP, with steps from PET-MAD, 7 runs (12 atoms): 290 to 2,176 s each on 8 vCPUs (AMD EPYC, Intel Xeon).", "relaxations with the learned potential PET-MAD, 2 runs (12 atoms): 27 to 28 s each on 8 vCPUs (AMD EPYC, Intel Xeon).", "a film's single points in VASP, in r²SCAN+rVV10, r²SCAN, PBEsol and the LDA, with Bader's charges by critic2 (12 atoms): 290 s on 8 vCPUs (Intel Xeon).", "a film's one-shot HSE06 single point in VASP, after one in r²SCAN+rVV10 (12 atoms): 113 s on 16 vCPUs (AMD EPYC).", "a film's HSE06 single point in VASP, after one in r²SCAN+rVV10 (12 atoms): 366 s on 16 vCPUs (AMD EPYC).", "a crystal's single points in VASP, in r²SCAN+rVV10, r²SCAN, PBEsol and the LDA, with Bader's charges by critic2 (12 atoms): 195 s on 8 vCPUs (AMD EPYC).", "a crystal's one-shot HSE06 single point in VASP, after one in r²SCAN+rVV10, 3 runs (12 atoms): 107 to 210 s each on 8 vCPUs (AMD EPYC, Intel Xeon).", "a crystal's HSE06 single point in VASP, after one in r²SCAN+rVV10 (12 atoms): 754 s on 16 vCPUs (AMD EPYC).", "a crystal's single points in VASP, in r²SCAN+rVV10, r²SCAN, PBEsol and the LDA, with Bader's charges by critic2, 2 runs (12 atoms): 199 to 322 s each on 16 vCPUs (AMD EPYC, Intel Xeon).", "a crystal's HSE06 single point in VASP, after one in r²SCAN+rVV10, 2 runs (12 atoms): 631 to 929 s each on 32 vCPUs (AMD EPYC, Intel Xeon)."]}